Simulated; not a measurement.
{"formula": "NaTcRhP2", "space_group": "I-4m2", "property": "optical response and colour of a metal", "method": {"name": "r²SCAN", "program": "dft", "known_error": "In our tests on 21 metals, its reflectance near 633 nm missed the measured one by 4 percentage points in the median, but by 19 to 28 in copper, TiN and AuAl₂, and in an earlier test by 38 in VN."}, "notes": ["The spectrum is that of independent particles, without local fields or spin–orbit coupling. The free electrons' damping isn't calculated, but taken as 0.1 eV. The transitions between bands are smeared by 0.1 eV, and their lifetimes, which would smooth peaks and dips, are left out.", "A reflectance is a flat surface's at normal incidence, and the colour is that of its mirror reflection in daylight. They and ε are means over polarisations. The film is free-standing and has that mean ε, and the sunlight is AM1.5G. The sphere is far smaller than the wavelength, and a value for a range is a mean over photon energy. The dip is the lowest clear local minimum from 390 to 750 nm, and its place is only rough.", "The lowest plasmon is taken as the first energy at which ε₁ rises through zero with an ε₂ under 2, or under 5 if that zero is sharp. The strongest peak of energy loss can lie far higher. Over 8 eV ε₁ often grazes zero, so the plasmon can be many eV wide, and another zero could have counted. Its energy hasn't been tested against measurement."], "structure": {"cell": {"a": 4.052, "c": 9.553}, "sites": [["Na", "2a", 0, 0, 0], ["Tc", "2c", 0, 0.5, 0.25], ["Rh", "2d", 0, 0.5, 0.75], ["P", "4e", 0, 0, 0.3713]], "relaxed_in": "r²SCAN", "starting_structure": "a calculated one from the Alexandria database"}, "values": {"unscreened_plasma_energy_of_free_electrons_eV": 3.46, "polarisation_of_plasmon_and_onset": "none, as they are those of the mean ε", "lowest_plasmon_eV": 20.79, "interband_onset_eV": null, "reflectance_percent": {"450 nm": 44, "550 nm": 49, "633 nm": 45, "650 nm": 44}, "permittivity_at_633_nm": {"ε1": 8.2, "ε2": 16}, "dip_in_reflectance": {"wavelength_nm": 740, "reflectance_percent": 41}, "interband_ε2": {"0.5 eV": 37, "0.75 eV": 17, "1 eV": 12, "1.25 eV": 14, "1.5 eV": 17, "2 eV": 17, "3 eV": 10, "5 eV": 10}, "colour_CIELAB": {"L*": 75, "a*": -5, "b*": 4, "C*": 6}, "sunlight_absorbed_by_an_opaque_piece_percent": 53, "daylight_through_a_10_nm_film_percent": 25, "width_of_hyperbolic_range_eV": 0.0, "absorption_of_a_small_sphere_in_water_um2_per_um3": {"400 to 700 nm": 16, "700 to 1350 nm": 6.9}, "mean_interband_ε2_from_800_to_2500_nm": 17}, "ground_state": {"method": "r²SCAN", "program": "dft", "energy_above_hull_meV_per_atom": 0, "magnetic_order": "none"}, "notes_on_the_results": {"notes": ["The mean ε₁ first rises through zero at 0.94 eV, but with an ε₂ of 14 that is too damped to count as a plasmon. The lowest zero that is sharp, or has little loss, is the plasmon at 20.79 eV.", "Up to 8 eV, the mean ε₂ of the transitions between bands has local peaks of 18 at 2.2 eV and 10 at 4.9 eV. It is already over 1 at 0.3 eV, the lowest energy that is looked at, so no onset is given. A clear window, in which it stays under 1 just above the plasmon, is looked for only where the plasmon lies under 5 eV.", "At 633 nm, by axis, ε is 7.5 + 20i across c and 9.7 + 9.8i along c. Depending on the polarisation, it reflects 49% across c and 37% along c, a contrast of 12 points.", "Between 0.5 and 5 eV, a small sphere of it in water absorbs with its most prominent peak at 3.96 eV, where its cross-section for each volume is 34 μm² per μm³ and ε is 1.4 + 8.2i for the polarisation that absorbs most. The sphere's plasmon needs ε₁ near −3.5 and a small ε₂.", "From 4.96 eV to 6.53 eV, ε₁ is negative for one polarisation and positive for another, and that is the widest of several such stretches. But to count as hyperbolic it has to be larger in size than ε₂ in both, and no such range is 0.05 eV wide. Within that stretch it comes nearest at 5.77 eV, where ε is −2.3 + 7.4i across c and 2.8 + 9.3i along c."]}, "run_times": {"this_property": ["r²SCAN single point with independent-particle optics (5 atoms, 864 k-points, 62 bands, k·p interpolation between the k-points): 81 s on 4 vCPUs (Intel Xeon)."]}}